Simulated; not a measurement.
{"formula": "FeSi4P4", "space_group": "P1", "property": "point defect", "of": {"defect": "C on P's site", "site": ["P", "1a", 0.7637, 0.6423, 0.5646]}, "method": {"name": "HSE06 supercell at one k-point, with the atoms held where r²SCAN left them after a search in PBEsol, and corrected for its size", "program": "VASP 6.6.1, with our DFT code for the band gap and the permittivities, and pydefect 0.10.1 for the correction"}, "notes": ["Only the nearest neighbours are listed, so longer bonds may be left out.", "HSE06 may make the gap of a non-magnetic compound of Fe far too wide, as it does pyrite's by over 1 eV, so levels may lie nearer one edge or both than is given.", "The remaining notes are on the crystal's structure and ground state.", "The gap in r²SCAN is typically 20 to 30% too narrow, by our tests."], "caution": "Some of these results are doubtful; see the notes after them.", "values": {"host_band_gap_eV": 1.87}, "structure": {"cell": {"a": 4.873, "b": 5.545, "c": 6.06, "alpha": 85.34, "beta": 68.37, "gamma": 70.39}, "sites": [["Fe", "1a", 0, 0, 0], ["Si", "1a", 0.2385, 0.3382, 0.431], ["Si", "1a", 0.3458, 0.5999, 0.8853], ["Si", "1a", 0.681, 0.7771, 0.2165], ["Si", "1a", 0.8473, 0.9715, 0.6973], ["P", "1a", 0.1568, 0.0112, 0.3092], ["P", "1a", 0.3296, 0.2194, 0.7686], ["P", "1a", 0.6341, 0.3998, 0.1177], ["P", "1a", 0.7637, 0.6423, 0.5646]], "relaxed_in": "r²SCAN", "starting_structure": "a calculated one from the Materials Project"}, "ground_state": {"method": "r²SCAN", "program": "our DFT code", "energy_above_hull_meV_per_atom": 0, "magnetic_order": "none"}, "notes_on_the_results": {"notes": ["Charges from +1 to −1 were calculated, in a supercell of 63 atoms whose images lie 9.5 Å apart. There, at one mean-value k-point, away from Γ, VASP relaxed twelve defect structures with PBEsol, and then, with r²SCAN, the best at each charge that the defect held. A relaxation stops, often at its first step in the second functional, once it is predicted to gain under 4 meV more in the first or 8 meV in the second, and that gain is counted. One that runs out of steps may have up to 50 meV left. The size correction (after Kumagai and Oba) uses a static permittivity of 16.7 to 20.0 by axis. Of three sites it is on the one that is lowest at a charge of −1, by 1.07 and 1.19 eV in PBEsol. Its other charges were started only there, and on another site its levels may differ. Of the four sites that P has, only three were calculated.", "VASP then ran HSE06 on three of the defect's structures and on the perfect cell, with the atoms held. Those are the states that were stable in r²SCAN or might become so, and the hybrid hasn't tested any other charge. The valence-band top is the perfect cell's highest level, moved by r²SCAN's step from its k-point to the true top, and the gap of 1.9 eV is HSE06's by our DFT code.", "As the Fermi level rises through the gap, the defect's charge goes from 0 to −1. (0/−1) lies 0.82 eV above the valence-band top and 1.05 eV below the conduction-band bottom. No positive state was found to be stable in the gap.", "Counting from the valence-band top, the study from r²SCAN's energies, in the same gap, has (0/−1) not settled.", "At a charge of −1, it has 4 Si at 1.92 to 2.00 Å, where P had 4 Si at 2.25 to 2.31 Å. At a charge of 0, with one unpaired electron and 83% of the atoms' spin on one Fe, it has 4 Si at 1.92 to 2.00 Å, where P had 4 Si at 2.25 to 2.31 Å.", "At a charge of 0, HSE06 leaves a force of 1.0 eV/Å, net of any in the perfect cell, on an atom, so that state might gain up to some tenths of an eV by relaxing."], "on_the_method": {"known_error": "Only two deep acceptors' levels were checked, which were 0.06 and 0.13 eV deeper than measured."}}, "run_times": {"this_property": ["Our DFT code, r²SCAN single point (9 atoms, 75 k-points): 10 s on 4 vCPUs (Intel Xeon 6975P-C).", "Our DFT code, HSE06 single point with band energies (9 atoms, 120 k-points, bands at 8 k-points): 3.6 min on 16 vCPUs (AMD EPYC).", "Our DFT code, r²SCAN single point with band energies (9 atoms, 150 k-points, bands at 4 k-points): 14 s on 4 vCPUs (Intel Xeon 6975P-C).", "Our DFT code, r²SCAN DFPT Γ-point phonons, permittivity and Born charges with their ground state (9 atoms, 120 k-points, further k-points of its own for the field's response): 60 s on 16 vCPUs (AMD EPYC).", "pydefect, finite-size charge corrections, 13 runs: 1 to 2 s each on 4 vCPUs (AMD EPYC), summing to 17 s.", "Its runs, timed or not, include those on the perfect crystal, and the semilocal search for the defect's structures."]}}